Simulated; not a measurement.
{"formula": "Hf6VSb2", "space_group": "P-62m", "property": "phonon-limited electrical resistivity", "method": {"name": "An attempt at harmonic phonons and their coupling to the electrons by linear response in r²SCAN, without spin–orbit coupling, and then at the Boltzmann equation, whose result our own script scales to the converged plasma energy", "program": "dft", "known_error": "In our tests it gave 0.35 to 1.6 times the measured resistivities of 37 compounds, and typically 0.85 times."}, "notes": ["The remaining notes are on the crystal's structure and ground state.", "r²SCAN can give a metal moments that are too large, or that the real one lacks, and can choose the wrong order."], "caution": "Some of these results are doubtful; see the notes after them.", "structure": {"cell": {"a": 7.671, "c": 3.732}, "sites": [["Hf", "3f", 0.3936, 0, 0], ["Hf", "3g", 0.7576, 0, 0.5], ["V", "1a", 0, 0, 0], ["Sb", "2d", "1/3", "2/3", 0.5]], "relaxed_in": "r²SCAN", "starting_structure": "a calculated one from the Open Quantum Materials Database"}, "values": {"resistivity_300K_microohm_cm": null}, "ground_state": {"method": "r²SCAN", "program": "dft", "energy_above_hull_meV_per_atom": 17, "magnetic_order": "ferromagnetic"}, "notes_on_the_results": {"notes": ["No value is given. The ground state has moments, which a run in PBEsol didn't keep, and this calculation is of the crystal without them.", "The run's numbers follow all the same. They may be far off.", "The DFT code relaxed the crystal again in r²SCAN, where its volume is 0.2% smaller. Linear response gave its harmonic phonons and their coupling to the electrons, on a mesh that stands for a supercell 11 Å wide. The electrons' smearing of 0.4 eV, with which the phonons were calculated, can hide a weak charge-density wave. For the sums over the Fermi surface, the phonons and their coupling were interpolated onto a much denser mesh.", "By the Boltzmann equation, phonons give a perfect crystal 367 μΩ cm at 300 K, as the inverse of its mean conductivity. It is 391 in the plane of a and b, and 326 along c.", "Carriers, in r²SCAN: a plasma energy of 1.95 eV, 0.78 states per eV per atom at the Fermi level, and a root mean square speed of 0.20 × 10⁶ m/s. The plasma energy is a root mean square over directions. It is 1.99 in the plane of a and b, and 1.88 along c. The density of states is averaged over much less than 0.1 eV, and a mean over that range differs from it.", "Scattering: λ = 1.26, and λ_tr = 1.20 with each collision counted by how much it turns the current. Half of λ_tr comes from phonons under 8.0 meV. The lifetime, by Drude's formula, is 3.50 fs.", "In μΩ cm, the resistivity is 1207 λ_tr over the square of the plasma energy in eV, times 0.98 for how fully 300 K excites the phonons, and times 0.98 for the rest: the current favours the states that scatter least, and the bands change within kT of the Fermi level. With only the temperature and the phonons' excitation changed, as in Ziman's formula, it rises by 0.346% per K at 300 K, and falls to 76.6 μΩ cm at 77 K, where that formula errs high. Half of the resistivity at 77 K comes from phonons under 7.3 meV.", "The mean free path, weighted by the current, is 0.960 nm. That is so short that a real crystal's resistivity would begin to saturate, below this value. A square wire 8 nm wide along c, the best of three directions at right angles, would have 361 μΩ cm, if its walls scatter every electron diffusely. Wires in other directions may differ: in our two tests on cubic metals, they gave up to 7% more in NiAl, and about twice as much in ReO₃.", "By Drude's formula, the resistivity is scaled from the plasma energy on the Fermi surface's mesh to the converged one. The mean free path isn't scaled, and its change with the mesh isn't given. With an eighth of the points on the mesh for the Fermi surface, the resistivity comes out within 1%, and the wire's differs by under 1%. The full mesh's density of states is within 3% of the converged one. The phonons' own mesh wasn't refined. At q = (0, 0, 0.5) and q = (0.5, 0, 0.5) in the reciprocal axes of the cell that is given, where a distortion would double the primitive cell, the phonons are merely interpolated, so an instability there could be missed."]}, "run_times": {"this_property": ["r²SCAN single point, 2 runs (9 atoms): 10 s (54 k-points) and 45 s (637 k-points) on 4 vCPUs (Intel Xeon).", "r²SCAN relaxation (9 atoms, 250 k-points, 4 steps): 37 s on 4 vCPUs (Intel Xeon).", "r²SCAN DFPT electron–phonon coupling with its ground state, Boltzmann resistivity and Eliashberg equations (9 atoms, 324 k-points, 12-point q-mesh, 6,144-point fine k- and q-mesh): 14 min on 60 vCPUs (Intel Xeon).", "Together these used 14 vCPU-hours."]}}